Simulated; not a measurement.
{"formula": "Zr3Al4C6", "space_group": "R-3m", "property": "Seebeck coefficient against doping and temperature", "of": {"carriers": "holes"}, "method": {"name": "Boltzmann equation at a constant relaxation time, on r²SCAN's bands with spin–orbit coupling", "program": "The DFT code and BoltzTraP2 26.3.1", "known_error": "In our tests on six undoped semimetals at 300 K, it had the wrong sign in four, and missed the measured coefficients by 9 to 177 μV/K. In later tests with the DFT code on ScAs and WSi₂, whose bands overlap by over 1 eV, it had the right signs, and missed their small coefficients by up to 7 μV/K. Our only test on a doped crystal whose bands overlap by over 0.1 eV in r²SCAN was Cu₃SbSe₄, which is really a semiconductor, and there it missed measured coefficients by up to 340 μV/K. Our checks add no k-points between the lines that a note describes, so a value can occasionally be off by several times what they show, above all where many bands cross near an edge, as in a supercell."}, "notes": ["Each mass is that of one parabolic band with as many holes and the same conductivity or Seebeck coefficient. Those are of the holes alone, and count the undoped crystal's own among them.", "The values without an axis are for grains of all orientations side by side.", "While one sign of carrier conducts, the coefficient depends on how the relaxation time changes with energy, and not on its length. The second set of values has scattering in proportion to the density of states, which in doped crystals missed measurements by more, nearly always falling short, and sometimes had the wrong sign. Among undoped semimetals it had the measured sign in CoSi, NbP, NbAs, TaAs and ScAs, but on r²SCAN's bands not in Fe₂VAl.", "Doping only moves the Fermi level in the static crystal's bands, which is crude at 10²¹ per cm³. Phonon drag and polarons are left out, and whether the crystal can be so doped or so heated isn't calculated.", "The remaining notes are on the crystal's structure and ground state.", "A measured crystal that otherwise matches it is reported with a distortion to a lower symmetry, which the calculated one lacks."], "caution": "Some of these results are doubtful; see the notes after them.", "values": {"net_doping_per_cm3": [1e+18, 1e+19, 1e+20, 1e+21], "seebeck_coefficient_microvolt_per_K": {"300 K": [2, 2, 3, 5], "600 K": [4, 4, 4, 7], "900 K": [4, 4, 4, 7]}, "seebeck_coefficient_with_scattering_by_density_of_states_microvolt_per_K": {"300 K": [-11, -11, -10, 1], "600 K": [-23, -23, -21, -9], "900 K": [-34, -33, -32, -22]}, "seebeck_coefficient_by_axis_microvolt_per_K": {"a": {"300 K": [2, 2, 3, 5], "600 K": [4, 4, 4, 6], "900 K": [4, 4, 4, 6]}, "c": {"300 K": [4, 4, 6, 13], "600 K": [1, 1, 3, 17], "900 K": [9, 9, 10, 24]}}, "conductivity_over_relaxation_time_1e18_per_ohm_m_s": {"300 K": [130, 130, 130, 140], "600 K": [140, 140, 140, 140], "900 K": [140, 140, 140, 140]}, "conductivity_over_relaxation_time_by_axis_1e18_per_ohm_m_s": {"a": {"300 K": [190, 190, 190, 200], "600 K": [200, 200, 200, 200], "900 K": [200, 200, 200, 200]}, "c": {"300 K": [15, 15, 15, 17], "600 K": [16, 16, 16, 17], "900 K": [18, 18, 18, 18]}}, "undoped_seebeck_coefficient_microvolt_per_K": {"300 K": 2, "600 K": 4, "900 K": 4}, "undoped_seebeck_coefficient_with_scattering_by_density_of_states_microvolt_per_K": {"300 K": -11, "600 K": -23, "900 K": -34}, "undoped_seebeck_coefficient_by_axis_microvolt_per_K": {"a": {"300 K": 2, "600 K": 4, "900 K": 4}, "c": {"300 K": 4, "600 K": 1, "900 K": 9}}, "undoped_conductivity_over_relaxation_time_1e18_per_ohm_m_s": {"300 K": 130, "600 K": 140, "900 K": 140}, "undoped_conductivity_over_relaxation_time_by_axis_1e18_per_ohm_m_s": {"a": {"300 K": 190, "600 K": 200, "900 K": 200}, "c": {"300 K": 15, "600 K": 16, "900 K": 18}}, "undoped_carriers_of_each_sign_per_cm3": {"300 K": 1.5e+21, "600 K": 1.5e+21, "900 K": 1.5e+21}, "fermi_level_below_the_valence_band_top_eV": {"300 K": [0.44, 0.44, 0.45, 0.51], "600 K": [0.43, 0.43, 0.44, 0.51], "900 K": [0.42, 0.43, 0.43, 0.51]}, "conductivity_mass_in_electron_masses": {"300 K": [1.1, 1.1, 1.1, 1.1], "600 K": [1.1, 1.1, 1.1, 1.1], "900 K": [1.1, 1.1, 1.1, 1.1]}, "seebeck_mass_in_electron_masses": {"300 K": [1.4, 1.4, 1.4, 1.8], "600 K": [1.3, 1.3, 1.3, 1.6], "900 K": [1.3, 1.3, 1.3, 1.4]}, "highest_power_factor_over_relaxation_time_1e10_W_per_m_K2_s": {"300 K": 0.4, "600 K": 0.67, "900 K": 0.71}, "doping_at_that_power_factor_per_cm3": {"300 K": 1e+21, "600 K": 1e+21, "900 K": 1e+21}, "seebeck_coefficient_at_that_power_factor_microvolt_per_K": {"300 K": 5, "600 K": 7, "900 K": 7}, "overlap_of_these_bands_eV": 1.04}, "structure": {"cell": {"a": 3.34, "c": 49.188}, "sites": [["Zr", "3a", 0, 0, 0], ["Zr", "6c", 0, 0, 0.3885], ["Al", "6c", 0, 0, 0.148], ["Al", "6c", 0, 0, 0.2314], ["C", "6c", 0, 0, 0.0837], ["C", "6c", 0, 0, 0.192], ["C", "6c", 0, 0, 0.3055]], "relaxed_in": "r²SCAN", "starting_structure": "a measured one from the Crystallography Open Database"}, "ground_state": {"method": "r²SCAN", "program": "dft", "energy_above_hull_meV_per_atom": 33, "magnetic_order": "none"}, "notes_on_the_results": {"notes": ["The undoped crystal's own electrons and holes change the coefficient by 10 μV/K or more up to 10²¹ per cm³ at 300 K, up to 10²¹ at 600 K and up to 10²¹ at 900 K, and the second set's often at heavier doping and lower temperature too. Those values hang on the overlap, and on giving electrons and holes the same relaxation time. r²SCAN can close a real gap. HSE06 gives these bands no gap.", "The bands have an overlap of 1.04 eV, against an overlap of 1.04 eV without spin–orbit coupling. A narrow gap or an overlap can change much with the method, and these results with it.", "The sums count the calculated bands' states within 1.2 eV of the band edges, with BoltzTraP2's limit on the Fermi function's argument (fd._FD_XMAX) set to 60. For the second set, our script finds the mean squared velocity at each energy in bins of 0.005 meV, on up to eight randomly shifted k-meshes.", "BoltzTraP2 interpolated the bands from 1,610 k-points that symmetry leaves distinct, and misses further points in and around the overlap by about 4 meV. The crystal's lattice planes lie up to 16.4 Å apart, so each k-point near a band edge was put on a line of 16 across the zone, at right angles to those planes. As a check, the sums were repeated with lines of half as many, and with a Fourier series that is smoother from one line to the next, and on a coarser mesh of the interpolated bands, each time with other random shifts. That changes the given tables of Seebeck coefficients and conductivities by 2% or less, with a coefficient's size taken as at least 86 μV/K and at most 500.", "If the real crystal has a gap, even HSE06 may leave it too narrow or closed, since the structure was relaxed without one, which can move the bonds that set it.", "The undoped values hang on the overlap, and the coefficient above all on the assumption that electrons and holes have the same relaxation time. At 300, 600 and 900 K the two sets disagree even in its sign, so the bands alone don't settle it.", "The highest power factor is sought among the dopings of 10¹⁷ to 10²¹ per cm³ that give the coefficient the carriers' own sign, and leave the Fermi level within 0.5 eV of the overlap. At 300, 600 and 900 K it is still rising at one of those limits. At 300, 600 and 900 K its coefficient is under 100 μV/K in size, so the carriers' own conduction of heat would leave a poor thermoelectric.", "The remaining notes are on the crystal's structure and ground state.", "The crystal's relaxation began in space group R3m with 13 atoms in the primitive cell, and ended within 0.03 Å of the higher symmetry of space group R-3m."]}, "run_times": {"this_property": ["r²SCAN+SOC single point with band energies, 8 runs (13 atoms, 361 k-points): from 19 s (bands at 32 k-points) to 1.8 min (bands at 237 k-points) on 16 vCPUs, summing to 8.6 min.", "BoltzTraP2, band interpolation and Boltzmann transport, 4 runs (13 atoms, 12 bands): from 62 s to 2.0 min (both of those: 1,610 irreducible k-points) on 4 vCPUs (AMD EPYC), summing to 5.3 min.", "Together these used 2.6 vCPU-hours."]}}